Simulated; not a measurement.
{"formula": "Ba4Hf3O10", "space_group": "I4/mmm", "property": "point defect", "of": {"defect": "Hf on Ba's site", "site": ["Ba", "4e", 0, 0, 0.2963]}, "method": {"name": "DD-RSH-CAM supercell at one k-point, with the atoms held where r²SCAN left them after a search in PBEsol, and corrected for its size", "program": "VASP 6.6.1, with our DFT code for the band gap and the permittivities, and pydefect 0.10.1 for the correction", "known_error": "This sort of defect wasn't checked systematically, but donors' levels deeper than 0.1 eV were 0.4 eV from measured ones on average, and anion vacancies' 0.2 eV."}, "notes": ["Charges from +2 to 0 were calculated, in a supercell of 85 atoms whose images lie 9.3 Å apart. There, at one mean-value k-point, away from Γ, VASP relaxed eleven defect structures with PBEsol, and then, with r²SCAN, the best at each charge that the defect held. A relaxation stops, often at its first step in the second functional, once it is predicted to gain under 4 meV more in the first or 8 meV in the second, and that gain is counted. One that runs out of steps may have up to 50 meV left. The size correction (after Kumagai and Oba) uses a static permittivity of 24 to 35 by axis. Of two sites it is on the one that is lowest at a charge of +2, by 1.59 eV in PBEsol. Its other charges were started only there, and on another site its levels may differ.", "The remaining notes are on the crystal's structure and ground state.", "The gap in r²SCAN is typically 20 to 30% too narrow, by our tests."], "caution": "Some of these results are doubtful; see the notes after them.", "structure": {"cell": {"a": 4.175, "c": 30.163}, "sites": [["Ba", "4e", 0, 0, 0.2963], ["Ba", "4e", 0, 0, 0.4312], ["Hf", "2a", 0, 0, 0], ["Hf", "4e", 0, 0, 0.1394], ["O", "4c", 0, 0.5, 0], ["O", "4e", 0, 0, 0.0693], ["O", "4e", 0, 0, 0.2082], ["O", "8g", 0, 0.5, 0.1386]], "relaxed_in": "r²SCAN", "starting_structure": "a calculated one from the Alexandria database"}, "values": {"host_band_gap_eV": 6.43, "stable_charges": null, "transition_levels": [{"charges": "+2/0", "above_valence_band_eV": null, "below_conduction_band_eV": null}]}, "ground_state": {"method": "r²SCAN", "program": "our DFT code", "energy_above_hull_meV_per_atom": 0, "magnetic_order": "none"}, "notes_on_the_results": {"notes": ["VASP then ran DD-RSH-CAM on two of the defect's structures and on the perfect cell, with the atoms held. Those are the states that were stable in r²SCAN or might become so, and the hybrid hasn't tested any other charge. The valence-band top is the perfect cell's highest level, moved by r²SCAN's step from its k-point to the true top, and the gap of 6.4 eV is DD-RSH-CAM's by our DFT code. These values leave out spin–orbit coupling, which narrows the ground state's gap by 0.04 eV. DD-RSH-CAM's share of exact exchange falls from 100% at short range to 24% at long range, which is the inverse of the crystal's electronic permittivity, and is half way between at 0.3 Å. Where a band edge is made of d levels whose shell isn't full, DD-RSH-CAM's gap can be far too wide: by 1 to 3 eV in the monoxides from MnO to NiO (Liu et al., 2020, J. Phys.: Condens. Matter 32, 015502). In our tests it is 0.7 eV too wide in TiO₂, whose shell is empty, and in LiCoO₂, whose cobalt has no moment, it is 6.5 eV where HSE06 gives 4.2.", "As the Fermi level rises through the gap, the defect's charge seems to go from +2 to 0. (+2/0) isn't settled: at a charge of +1, the search for a trapped electron found only one that has at most a quarter of its orbital on any one atom, and whose depth this method can't give. Such a carrier can still be a small polaron that one atom shares with its neighbours. By r²SCAN or r²SCAN+rVV10, with the self-interaction taken out, most that we examined had over two thirds of their orbital on seven atoms. Whatever that state's energy, the charges +2 and 0 cross 5.23 eV above the valence-band top and 1.20 eV below the conduction-band bottom. The charge of 0 may not be stable at all, since the state at a charge of +1 may lie lower. No negative state was found to be stable in the gap.", "Counting from the valence-band top, the study from r²SCAN's energies, in HSE06's gap of 5.2 eV, has (+2/0) unsettled at 4.53 eV.", "At a charge of +2, it has 5 O at 1.95 to 2.15 Å, where Ba had 9 O at 2.66 to 2.96 Å (of which 4 O are now 3.36 Å away), and lies 0.3 Å off the site, and 4 O atoms have moved 0.8 Å towards the defect's site. At a charge of 0, it has 4 O at 2.02 to 2.34 Å, where Ba had 9 O at 2.66 to 2.96 Å (of which 5 O are now 3.54 to 4.03 Å away), and lies 1.0 Å off the site.", "At a charge of +2, DD-RSH-CAM leaves a force of 0.8 eV/Å, net of any in the perfect cell, on an atom, so that state might gain up to some tenths of an eV by relaxing.", "Where Hf has a partly filled d or f shell, its levels are less sure, since its structures and spins are r²SCAN's, and a hybrid too can misplace such a shell. No run was made at a negative charge, since the search stops where PBEsol shows no level of the defect's own for more electrons, so such a state isn't ruled out.", "Places off the site weren't searched at a charge of +2, and so small an ion may lie lower at one. Only the nearest neighbours are listed, so longer bonds may be left out."]}, "run_times": {"this_property": ["Our DFT code, r²SCAN DFPT permittivity and Born charges with their ground state (17 atoms, 49 k-points, further k-points of its own for the field's response): 30 s on 16 vCPUs (Intel Xeon).", "Our DFT code, RPA@r²SCAN dielectric matrix at one q-point with its ground state (17 atoms, 9 k-points, 1,097 empty bands, 150 eV screening cutoff): 41 s on 16 vCPUs (AMD EPYC).", "Our DFT code, DD-RSH-CAM single point (17 atoms, 25 k-points): 45 s on 16 vCPUs (AMD EPYC).", "Our DFT code, DD-RSH-CAM's screened stand-in single point with band energies (17 atoms, 25 k-points, bands at 3 k-points): 94 s on 16 vCPUs (AMD EPYC).", "Our DFT code, r²SCAN single point (17 atoms, 49 k-points): 12 s on 4 vCPUs (AMD EPYC).", "Our DFT code, HSE06 single point with band energies (17 atoms, 25 k-points, bands at 3 k-points): 51 s on 16 vCPUs (AMD EPYC).", "Our DFT code, r²SCAN single point with band energies (17 atoms, 81 k-points, bands at 4 k-points): 15 s on 4 vCPUs (AMD EPYC).", "Our DFT code, r²SCAN DFPT Γ-point phonons, permittivity and Born charges with their ground state (17 atoms, 49 k-points, further k-points of its own for the field's response): 48 s on 16 vCPUs (AMD EPYC).", "pydefect, finite-size charge corrections, 16 runs: 2 to 11 s each on 4 vCPUs (AMD EPYC), summing to 67 s.", "Its runs, timed or not, include those on the perfect crystal, and the semilocal search for the defect's structures."]}}